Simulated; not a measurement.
{"formula": "Ta2RhPt", "space_group": "P4/mmm", "property": "orbital make-up of the electronic states", "method": {"name": "r²SCAN, with Löwdin's projections of the states", "program": "our DFT code", "known_error": "In our tests on 61 crystals, our DFT code and VASP agreed within 0.05 eV on a centre and 1 point on a share nine times in ten, but another choice of orbitals often changes a share by 10 to 60% of itself, and typically moves a centre by 0.1 eV, or by 0.3 for an early metal's d and 0.7 for a metal's p."}, "notes": ["Our DFT code projects the states on free atoms' orbitals, made orthogonal by Löwdin's method, and our own script averages over energy, so counts and shares are approximate.", "A shell's centre is the mean energy of the middle 80% of its filled states, over all its element's atoms, and its marks are the means around their 10% and 90% points. Its count includes its share of the bonds, so a formally empty shell has one too.", "Energies are from the Fermi level, and states are counted down to −12 eV, or −17 for Ta 5d. A shell may have gaps between its marks, so its centre is a mean and needn't be a level. Weight in a distant band can pull a mark far out, and the centre too.", "Densities of states are of both spins, and are converged to about 5%, except beside narrow peaks and in dips. Those at the Fermi level are averaged over about 0.1 eV, so beside a steep edge they take in its tail.", "The rest of the states lies in shells that aren't named, such as most elements' outer s, or in no orbital, as between the atoms. Most metals' empty p shells aren't projected on, so their neighbours' counts and shares take in part of that weight.", "These states are calculated without spin–orbit coupling, which would split Pt 5d and Ta 5d."], "structure": {"cell": {"a": 3.99, "c": 3.982}, "sites": [["Ta", "2e", 0, 0.5, 0.5], ["Rh", "1a", 0, 0, 0], ["Pt", "1c", 0.5, 0.5, 0]], "relaxed_in": "r²SCAN", "starting_structure": "a calculated one from the Alexandria database"}, "values": {"filled_shells": {"Ta 5d": {"electrons_per_atom": 4.0, "centre_eV": -2.67, "lower_mark_eV": -5.7, "upper_mark_eV": -0.4}, "Rh 4d": {"electrons_per_atom": 8.2, "centre_eV": -3.1, "lower_mark_eV": -5.4, "upper_mark_eV": -1.3}, "Pt 5d": {"electrons_per_atom": 8.8, "centre_eV": -4.37, "lower_mark_eV": -5.8, "upper_mark_eV": -2.0}}, "states_at_the_fermi_level_per_eV_per_atom": 0.62, "mean_states_per_eV_per_atom_in_ranges_from_the_fermi_level": {"−1.5 to 0 eV": 0.85, "−0.3 to 0 eV": 0.66, "0 to 0.3 eV": 0.57, "0 to 1.5 eV": 0.62}, "shares_at_the_fermi_level_percent": {"Ta 5d": 66, "Rh 4d": 13, "Pt 5d": 8, "the rest": 13}, "states_at_the_fermi_level_per_eV_per_atom_of_its_element": {"Ta 5d": 0.82, "Rh 4d": 0.33, "Pt 5d": 0.19}}, "ground_state": {"method": "r²SCAN", "program": "our DFT code", "energy_above_hull_meV_per_atom": 0, "magnetic_order": "none"}, "notes_on_the_results": {"notes": ["Within 1.5 eV of the Fermi level the density of states, per eV and atom and averaged over about 0.1 eV, is highest (1.08) at −1.35 eV. Within 1.5 eV of the Fermi level it is lowest (0.52) at +0.75 eV."]}, "run_times": {"this_property": ["Our DFT code, r²SCAN single point with density of states (4 atoms, 9×9×9 k-mesh, 17×17×17 k-mesh for the density of states): 20 s on 4 vCPUs (AMD EPYC)."]}}